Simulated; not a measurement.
{"film": "amorphous InGaZnO₄ of low density (5.53 g/cm³)", "defect": "two H in an oxygen vacancy", "method": "Plane-wave PAW DFT in VASP 6.6.1, with the potentials In_d, Ga_d_GW, Zn, O and H, at 450 eV, in a periodic amorphous cell of about 72 metal atoms, made self-consistent at the one k-point (¼, ¼, ¼). Each run begins with a rough one in PBEsol, which in a charged cell gives a BRMIX warning, as it starts from neutral atoms. Every run is a single point at a structure that r²SCAN relaxed in our DFT code, in a cell that a learned potential had quenched. A defect's structure is a minimum from a search about one site. It needn't be the lowest there, nor its charge the stable one. The cell has one defect for about 100 O, and a uniform background cancels any charge. Its O are matched to the perfect film's by the least movement, which also names any vacant site, and a distance from the defect is from the nearest of that site and its H. r²SCAN and LAK are meta-GGAs, and HSE06 is a screened hybrid. A shift is a core electron's binding energy, as XPS sees it, less its element's mean in the perfect cell. An initial-state shift has no hole, and is that of the depth of r²SCAN's 1s level, for the metals too. A shift with the hole comes from the cost in total energy of taking an electron from one atom's O 1s, In 3d, Ga 2p or Zn 2p shell and out of the cell, while the valence electrons relax, without spin, and the atoms and the other core electrons are held. That cost less the 1s level's depth is set against its mean over eight O, or two atoms of that metal, drawn at random from the perfect cell, and the difference is added to the initial-state shift. A defect's cell is aligned with the perfect one on the levels of the half of the atoms that lie furthest from the defect. The atoms described are any hydroxyl's O, the nearest metal to any H on metal and, where electrons are trapped, the nearby metal or pair of metals whose spheres gain most s electrons in r²SCAN. Beside an H, those must also match the metals that hold the electrons in our DFT code. If that leaves no O or no metal, the most changed one is added, which is that within 4 Å whose 1s level the defect moves most, up or down. In, Ga and Zn count as bonded to O within 2.65, 2.35 and 2.5 Å, and to H within 2.45, 2.2 and 2.25, and H to O within 1.3.", "film's_making": "The film is modelled by 8 cubic, periodic and stoichiometric cells of 168 atoms, with no surface and no hydrogen of their own. A learned potential cooled each from a melt, at 10 K/ps from 1,900 to 700 K, in a swollen box that it then released, which left it less dense, with wider voids. r²SCAN relaxed the cells to zero pressure, though a cube keeps a shear stress of about 1 GPa, and aged them: it put a vacancy (neutral, and +2) or a proton at each O, or a hydride beside each metal atom, relaxed, undid that and relaxed again, and kept any form that was over 0.04 eV lower with no O–O or metal–metal bond. A wider search can still find lower ones. A sputtered or ALD film isn't made so, and its structure may differ.", "known_errors": "An initial-state shift can have the wrong sign beside a defect: in our first 450 or so defects, r²SCAN's hole added 0.4 to 1.0 eV at a hydroxyl, and took 0.3 to 1.0 eV from a metal with trapped electrons, 0.2 ± 0.1 from a hydride's metal and 0.1 ± 0.2 from an O beside a vacancy. Beside a charged defect that was alone, with no free carriers, the shifts would be roughly 0.2 eV higher for each positive charge and lower for each negative one, which can be 100% of them, and that isn't added. The few drawn atoms leave the zero of the shifts with a hole unsure by about 0.04 eV, or 8% of a shift of 0.5 eV. In five defects' cells, a cutoff of 600 eV or four k-points moved r²SCAN's shifts by at most 0.01 eV, or 2% of their mean size. Between gases, such shifts were within about 5% of those of PySCF with all electrons, though each metal had only two or three gases. No larger cell was tried, and no second code has repeated a film.", "lab_check": "Against hydroxyls' measured O 1s shifts in eight crystalline hydroxides and oxyhydroxides, r²SCAN's were 14% (0.16 eV) off on average, mostly too small, which passes our bar of 25%. LAK's and HSE06's were 12% off. In amorphous InGaZnO₄, ZnGa₂O₄ and ZnAl₂O₄, seven separations of O 1s from a metal's line, less the same in that metal's own oxide, were 92% (0.23 eV) off in r²SCAN, which misses that bar, though the sources themselves scatter by 0.1 to 0.3 eV. The shifts of metal–metal bonds in GaSe and InSe had the right sign and were 33% too small, but are too few for a test. No shift at a vacancy or a hydride was checked.", "series": "XPS shifts: pairs of H in oxygen vacancies in amorphous InGaZnO₄ of low density (5.53 g/cm³)", "cell": {"name": "cell 6, site 156", "atoms_with_no_defect": "In24 Ga24 Zn24 O96", "side_Å": 13.27, "film's_density_g/cm³": 5.53}, "charge": "+2", "hydrogen_is": "one H on metal and a hydroxyl", "metals_about_the_vacant_site_in_the_perfect_film": "In4", "atoms_within_4_Å_of_the_defect_or_described_below,_by_their_numbers_in_this_cell,_xyz_in_Å": "the vacant site: 0.09 0.10 -0.50; H 167: 0.00 0.00 0.00; H 168: -3.04 -0.72 1.44; O 107: -2.15 -0.62 1.02; O 125: -4.87 -0.35 1.68; In 22: -0.33 -1.72 0.76; O 131: -0.77 1.20 -1.90; In 19: 0.68 1.28 1.37; In 5: -2.08 0.95 -0.35; O 117: 1.12 -0.71 2.12; In 23: 1.24 1.68 -2.18; O 101: 1.95 1.88 -0.19; Zn 62: -5.22 -2.20 1.06; O 142: -1.13 2.30 0.90; O 94: 1.79 -2.34 0.06; O 116: -4.08 0.93 -0.87; Ga 39: -5.48 0.88 0.45; O 133: -0.72 -2.92 -0.89; O 120: -4.46 -3.38 2.41; O 102: -4.71 -2.53 -0.77; Zn 52: -5.73 -0.33 3.38; Ga 33: 2.72 -1.43 1.38; O 127: -1.00 -3.47 1.75; Zn 50: -2.62 -3.93 2.87; In 8: -4.70 -0.82 -1.88; O 113: 3.14 0.78 -2.56; Zn 61: 2.81 -2.36 -1.55; Zn 58: -1.39 2.17 -3.41; Zn 56: 3.83 1.12 -0.61; O 157: -5.02 -1.54 4.70; O 158: 1.15 2.36 3.01", "about_this_form": ["The perfect film here is a lower form of the cell, to which the search for this defect led, though the drawn atoms are the first form's."], "atoms": [{"line": "O 1s of atom 107", "is": "a hydroxyl's O", "neighbours_(and_how_many_O_each_metal_has)": "In at 2.08 Å (4 O), In at 2.15 Å (5 O); H at 0.981 Å", "from_the_defect_Å": 0.98, "in_the_perfect_film": "Zn at 1.94 Å (4 O), In at 2.07 Å (5 O), In at 2.08 Å (6 O)", "moved_from_there_Å": 0.47, "initial-state_shift_in_r²SCAN_eV": 0.53, "of_which_the_change_from_the_perfect_film_eV": 1.31, "shift_with_the_hole_eV": {"r²SCAN": 1.07, "LAK": 1.21, "HSE06": 1.11}}, {"line": "In 3d of atom 22", "is": "the nearest metal to an H on metal", "neighbours": "O at 2.08, 2.12, 2.15, 2.22 and 2.31 Å; H at 1.91 Å; nearest metal Zn at 3.12 Å", "from_the_defect_Å": 1.91, "in_the_perfect_film": "O at 2.08, 2.08, 2.15, 2.22, 2.24 and 2.30 Å; nearest metal Zn at 3.08 Å", "moved_from_there_Å": 0.23, "initial-state_shift_in_r²SCAN_eV": 0.28, "of_which_the_change_from_the_perfect_film_eV": 0.77, "shift_with_the_hole_eV": {"r²SCAN": 0.23, "LAK": 0.23, "HSE06": 0.23}}], "other_atoms_within_4_Å": {"columns": "the atom (and its neighbours), its distance from the defect in Å, its initial-state shift in r²SCAN, and the change in that from the perfect film, in eV", "rows": ["O 125 (GaZn2) 1.88 -0.07 0.56", "O 131 (In2Zn) 1.98 0.14 0.54", "In 19 (4 O and 1 H, was 5 O) 2.00 0.48 0.46", "In 5 (4 O and 1 H, was 5 O) 2.32 0.52 0.72", "O 117 (In2GaZn) 2.50 0.59 0.10", "In 23 (5 O, was 6 O) 2.57 0.59 0.20", "O 101 (In3Zn) 2.59 0.50 0.41", "Zn 62 (4 O) 2.66 -0.23 0.38", "O 142 (In2Ga) 2.72 0.37 0.56", "O 94 (InGaZn2) 2.95 0.32 0.21", "O 116 (In2Ga) 3.02 0.64 0.43", "Ga 39 (4 O) 3.07 0.03 0.33", "O 133 (InGaZn2) 3.14 0.02 0.29", "O 120 (Zn4) 3.17 -0.10 0.01", "O 102 (InZn2) 3.30 -0.53 0.18", "Zn 52 (4 O) 3.35 -0.16 0.23", "Ga 33 (4 O) 3.37 0.35 0.13", "O 127 (InGaZn2) 3.44 0.35 0.20", "Zn 50 (4 O) 3.54 0.26 0.03", "In 8 (5 O) 3.71 0.16 0.12", "O 113 (In2Zn2) 3.74 0.67 0.25", "Zn 61 (4 O) 3.81 0.63 0.03", "Zn 58 (4 O) 3.86 -0.05 0.03", "Zn 56 (4 O) 3.87 0.59 0.19", "O 157 (GaZn2) 3.90 -0.09 0.07", "O 158 (In2Zn) 4.00 0.01 0.20"]}, "initial-state_shifts_in_r²SCAN_of_the_cell's_94_O_other_than_a_hydroxyl's": {"mean_change_from_the_perfect_film_of_the_14_within_4_Å_eV": 0.29, "greatest_eV": {"here": 0.88, "at_the_same_sites_in_the_perfect_film": 0.86}, "number_over_+0.8_eV": {"here": 2, "at_the_same_sites_in_the_perfect_film": 2}}, "rough_addition_to_the_shifts_beside_the_defect_if_it_were_alone,_with_no_background_or_free_carriers,_as_a_point_charge_in_the_film's_calculated_static_permittivity_eV": 0.47, "mean_seconds_for_one_hole_on_16_vCPUs,_with_the_last_two_starting_from_r²SCAN's_orbitals": {"the start in PBEsol": 299, "r²SCAN": 530, "LAK": 627, "HSE06": 2962}, "run_times": ["r²SCAN ground state, with core levels and field gradients, in VASP, 2 runs (168 to 169 atoms): 744 to 822 s each on 16 vCPUs (AMD EPYC, Intel Xeon).", "single points with a core hole in r²SCAN, then LAK, then HSE06, in VASP, 2 runs (169 atoms): 3,940 to 4,900 s each on 16 vCPUs (Intel Xeon).", "LAK ground state, with core levels and field gradients, in VASP (169 atoms): 905 s on 16 vCPUs (AMD EPYC).", "HSE06 ground state, with core levels and field gradients, in VASP (169 atoms): 2,578 s on 16 vCPUs (Intel Xeon)."]}